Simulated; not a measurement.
{"formula": "Ti6Co2Pt", "space_group": "Immm", "property": "plasma frequency and Fermi velocity", "method": {"name": "r²SCAN", "program": "The DFT code and BoltzTraP2 26.3.1", "known_error": "In our tests on 28 metals, its plasma frequencies missed the measured ones by 13% in the median and were mostly too high, most of all in the magnets Fe and FeSn, at 1.7 and 2.6 times the measured."}, "notes": ["BoltzTraP2 interpolated the bands from 911 irreducible k-points. The sums over the Fermi surface are at 300 K, without spin–orbit coupling. The plasma frequency is Drude's, unscreened. All electrons are taken to have one mean free path λ, which isn't calculated. Correlations that make electrons heavier are left out.", "The remaining notes are on the crystal's structure and ground state.", "r²SCAN puts the magnetic metals Cr, Fe and Co too low in energy beside many of their compounds, so one that has been made can seem unstable, most of all where that element is among its competing phases."], "structure": {"cell": {"a": 8, "b": 8.155, "c": 8.427}, "sites": [["Ti", "8l", 0, 0.2118, 0.1745], ["Ti", "8m", 0.2953, 0, 0.2398], ["Ti", "8n", 0.3138, 0.2916, 0], ["Co", "4e", 0.152, 0, 0], ["Co", "4i", 0, 0, 0.3575], ["Pt", "2b", 0, 0.5, 0.5], ["Pt", "2d", 0.5, 0, 0.5]], "relaxed_in": "r²SCAN", "starting_structure": "a calculated one from the Alexandria database"}, "values": {"plasma_frequency_eV": 1.7, "rms_fermi_velocity_1e5_m_per_s": 1.39, "resistivity_times_mean_free_path_1e-16_ohm_m2": 26.3, "lowest_plasma_frequency_eV": 1.24, "highest_plasma_frequency_eV": 2.11, "resistivity_times_mean_free_path_along_best_axis_1e-16_ohm_m2": 19.6, "resistivity_times_mean_free_path_along_worst_axis_1e-16_ohm_m2": 41.8}, "ground_state": {"method": "r²SCAN", "program": "dft", "energy_above_hull_meV_per_atom": 116, "magnetic_order": "none"}, "notes_on_the_results": {"notes": ["The plasma frequency is 2.11 eV along c, 1.62 along b and 1.24 along a, with a root mean square of 1.70. On their own k-mesh, these sums have 0.87 states per eV and atom at the Fermi level.", "The resistivity times λ is 19.6 × 10⁻¹⁶ Ω m² along c, 25.7 along b and 41.8 along a, with a harmonic mean of 26.3."]}, "run_times": {"this_property": ["r²SCAN single point with band energies, 8 runs (18 atoms, 192 k-points): from 25 s (bands at 51 k-points) to 2.2 min (bands at 455 k-points) on 16 vCPUs, summing to 7.2 min.", "BoltzTraP2, band interpolation and Boltzmann transport, 4 runs (18 atoms, 14 bands): from 4 s (51 irreducible k-points) to 7 s (911 irreducible k-points) on 4 vCPUs (Intel Xeon), summing to 19 s.", "Together these used 1.9 vCPU-hours."]}}